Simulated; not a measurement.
{"material": "amorphous GaYO₃ on Si", "family": "amorphous insulators on silicon, germanium and other cubic channels", "design": {"channel": "Si", "host": "Ga", "guest": "Y", "share": 0.5, "nitrogen": 0}, "what": "one cell of amorphous GaYO₃", "formula": "Ga22Y22O66", "method": "Quenched from the melt with the learned potential PET-MAD, which also gave the vibrations, and relaxed with its cell in r²SCAN (our DFT code). The gap with vibrations is from one snapshot, so its difference from the gap at rest is noisy. A gap is at Γ. It passes over one filled level for every 20 anions, and up to as many empty ones that are spread over fewer than ten atoms. The optical permittivity is from r²SCAN in VASP.", "check_against_measurements": {"summary": "This method failed its check, against internal photoemission from one group on 12 channels and photoemission from seven groups on silicon. Between channels, a change in the insulator's conduction edge over the channel's valence edge was 0.68 eV off (root mean square), where 0.5 was allowed and predicting no change gives 0.70. A change of insulator was 0.69 eV off for electrons, against 0.64, and 0.87 for holes, against 0.92. Without silica, both were about twice as far off as predicting no change. Against internal photoemission, the conduction edges of insulators other than silica lay 0.5 eV too low on silicon, on average, and 0.5 eV too high on germanium. Barriers for holes were 0.7 eV too high on average, and Al₂O₃'s and HfO₂'s on silicon 0.9 to 2.3 eV too high. Nine of the alloy channels weren't compared, SiGe among them. The channel's gap, which the barrier for electrons subtracts, is unchecked, as are the density, the permittivity and the bonds.", "properties": {}}, "caveats": ["By our own rule, a cell is partly crystallised if its cations' strongest Bragg peak is over half a perfect crystal's. Glassy ones have 0.15 to 0.4 of it, and some lie between.", "The hybrid's gaps of these glasses can miss those of real films by about 2 eV either way. Silica's is 9.9 eV against a measured 8.9 (Afanas'ev and Stesmans, 2000)."], "quench_ps": 13.8, "partly_crystallised": false, "density_g_cm3": 4.891, "optical_permittivity_zz": 3.45, "gap_ev": {"r2scan": 3.454, "hse06": 4.52, "dielectric_dependent_pbe0": 5.636, "dielectric_dependent_pbe0_with_vibrations": 5.258}, "cations": {"Ga": {"anions_around": 4.136, "median_bond_angstrom": 1.851}, "Y": {"anions_around": 6.727, "median_bond_angstrom": 2.319}}, "largest_force_left_ev_angstrom": 0.027, "structure_from_learned_potential": {"lattice_angstrom": [[11.57, 0.0, 0.0], [0.0, 11.57, 0.0], [0.0, 0.0, 11.57]], "sites_fractional": [["O", 0.8352, 0.2336, 0.9307], ["Ga", 0.6348, 0.0783, 0.0775], ["O", 0.5843, 0.3347, 0.3511], ["O", 0.0393, 0.0258, 0.2292], ["Ga", 0.6257, 0.7736, 0.8788], ["O", 0.9751, 0.6424, 0.8711], ["Ga", 0.4758, 0.4227, 0.0206], ["O", 0.6293, 0.3776, 0.9898], ["O", 0.8466, 0.2771, 0.4212], ["Y", 0.0923, 0.6768, 0.4563], ["O", 0.5227, 0.3186, 0.7291], ["Y", 0.1343, 0.9429, 0.9545], ["O", 0.4963, 0.0244, 0.1269], ["Y", 0.2429, 0.1834, 0.4954], ["O", 0.0832, 0.3633, 0.9849], ["O", 0.7537, 0.9751, 0.0746], ["O", 0.8794, 0.2711, 0.666], ["Y", 0.4238, 0.8415, 0.1131], ["Ga", 0.9903, 0.4358, 0.0885], ["O", 0.2088, 0.1839, 0.2998], ["O", 0.7007, 0.5641, 0.2475], ["Ga", 0.8691, 0.7731, 0.5817], ["Ga", 0.841, 0.5977, 0.799], ["O", 0.216, 0.1103, 0.0674], ["Y", 0.0789, 0.9343, 0.6329], ["O", 0.4267, 0.1712, 0.4844], ["O", 0.235, 0.0455, 0.6382], ["O", 0.043, 0.0808, 0.8219], ["Ga", 0.1437, 0.6936, 0.163], ["Y", 0.2063, 0.2991, 0.121], ["O", 0.2828, 0.9192, 0.2315], ["O", 0.8426, 0.0602, 0.3655], ["Y", 0.9923, 0.1865, 0.3406], ["O", 0.5041, 0.0047, 0.6854], ["O", 0.3648, 0.3137, 0.0043], ["Y", 0.67, 0.5705, 0.0511], ["O", 0.2354, 0.451, 0.2514], ["Y", 0.3932, 0.6649, 0.5229], ["O", 0.3063, 0.7412, 0.6687], ["Ga", 0.5785, 0.4798, 0.298], ["O", 0.029, 0.5758, 0.1458], ["Ga", 0.348, 0.5671, 0.2605], ["Y", 0.9839, 0.3382, 0.8126], ["O", 0.2666, 0.684, 0.3681], ["O", 0.9485, 0.8934, 0.9367], ["O", 0.6997, 0.9057, 0.8438], ["O", 0.7481, 0.1036, 0.7449], ["Y", 0.3945, 0.1106, 0.9878], ["Ga", 0.1652, 0.4175, 0.5981], ["O", 0.2951, 0.5285, 0.8012], ["O", 0.1642, 0.8618, 0.7922], ["O", 0.6188, 0.998, 0.4392], ["O", 0.5012, 0.5503, 0.9305], ["Ga", 0.1937, 0.0494, 0.2156], ["Y", 0.6894, 0.1792, 0.3506], ["O", 0.4822, 0.4978, 0.1627], ["O", 0.8334, 0.4437, 0.0828], ["O", 0.5957, 0.8266, 0.249], ["O", 0.2073, 0.5673, 0.5595], ["O", 0.9864, 0.5236, 0.3943], ["O", 0.3433, 0.9245, 0.9557], ["O", 0.4529, 0.5371, 0.3832], ["Y", 0.5149, 0.3497, 0.5355], ["Ga", 0.5708, 0.8518, 0.4042], ["O", 0.0375, 0.0909, 0.4998], ["O", 0.8176, 0.4444, 0.7945], ["Ga", 0.2747, 0.8474, 0.3726], ["Y", 0.1497, 0.6512, 0.7433], ["Ga", 0.9514, 0.7464, 0.9924], ["O", 0.8779, 0.7474, 0.4242], ["O", 0.3169, 0.3486, 0.5867], ["O", 0.3047, 0.6774, 0.1483], ["O", 0.5941, 0.7252, 0.4994], ["O", 0.106, 0.3342, 0.4648], ["O", 0.5867, 0.1191, 0.9235], ["Ga", 0.7585, 0.3059, 0.0501], ["Y", 0.8385, 0.1151, 0.568], ["Ga", 0.6167, 0.0282, 0.7904], ["Y", 0.3522, 0.8964, 0.7549], ["O", 0.3159, 0.1511, 0.8278], ["O", 0.0244, 0.7405, 0.6235], ["O", 0.0321, 0.3374, 0.2164], ["Y", 0.3459, 0.3407, 0.7818], ["O", 0.1413, 0.8742, 0.4572], ["O", 0.4126, 0.8533, 0.4475], ["O", 0.7035, 0.2004, 0.155], ["O", 0.0309, 0.4763, 0.6764], ["O", 0.6519, 0.1968, 0.5495], ["Ga", 0.7041, 0.8358, 0.1312], ["Ga", 0.6482, 0.6066, 0.5874], ["Ga", 0.1007, 0.4283, 0.3342], ["Y", 0.9666, 0.9186, 0.3646], ["O", 0.7296, 0.656, 0.8937], ["O", 0.4877, 0.7594, 0.8067], ["O", 0.1069, 0.7736, 0.034], ["O", 0.0471, 0.7525, 0.2769], ["O", 0.5048, 0.5627, 0.6529], ["O", 0.887, 0.9286, 0.5922], ["Ga", 0.4359, 0.6061, 0.7951], ["Ga", 0.5358, 0.0796, 0.5473], ["O", 0.7847, 0.6643, 0.6595], ["O", 0.59, 0.766, 0.0374], ["Ga", 0.1764, 0.1378, 0.7571], ["Y", 0.7006, 0.2927, 0.7805], ["Y", 0.8468, 0.0361, 0.8996], ["Y", 0.8792, 0.6302, 0.2697], ["O", 0.8289, 0.7313, 0.1078], ["Y", 0.8785, 0.4149, 0.5436], ["O", 0.6943, 0.4642, 0.5405], ["O", 0.1523, 0.2913, 0.7241]]}, "structure_after_r2scan": {"lattice_angstrom": [[11.359, -0.097, 0.239], [-0.097, 11.713, 0.011], [0.239, 0.011, 11.607]], "sites_fractional": [["O", 0.838, 0.2324, 0.9295], ["Ga", 0.6334, 0.0783, 0.0792], ["O", 0.5866, 0.3373, 0.3547], ["O", 0.0422, 0.0233, 0.2346], ["Ga", 0.6312, 0.7696, 0.8829], ["O", 0.9779, 0.6358, 0.8726], ["Ga", 0.4761, 0.4248, 0.0107], ["O", 0.6313, 0.3754, 0.9856], ["O", 0.849, 0.2749, 0.4242], ["Y", 0.0869, 0.6783, 0.4571], ["O", 0.5202, 0.316, 0.7337], ["Y", 0.1349, 0.9416, 0.9474], ["O", 0.4879, 0.0264, 0.1216], ["Y", 0.2411, 0.1893, 0.4927], ["O", 0.0855, 0.3614, 0.9852], ["O", 0.7519, 0.9753, 0.0741], ["O", 0.8803, 0.2731, 0.6695], ["Y", 0.4214, 0.8451, 0.1076], ["Ga", 0.9931, 0.4369, 0.0907], ["O", 0.2112, 0.1854, 0.2968], ["O", 0.6994, 0.5652, 0.2435], ["Ga", 0.8651, 0.775, 0.5877], ["Ga", 0.8419, 0.5956, 0.7978], ["O", 0.2171, 0.1076, 0.0671], ["Y", 0.0779, 0.9354, 0.6363], ["O", 0.4281, 0.1751, 0.4873], ["O", 0.2341, 0.0514, 0.6319], ["O", 0.0405, 0.0677, 0.8156], ["Ga", 0.1415, 0.697, 0.1594], ["Y", 0.2076, 0.2968, 0.1188], ["O", 0.2867, 0.9205, 0.2362], ["O", 0.8414, 0.0615, 0.368], ["Y", 0.9954, 0.184, 0.3382], ["O", 0.504, 0.008, 0.692], ["O", 0.3666, 0.3121, 0.999], ["Y", 0.6723, 0.5679, 0.0531], ["O", 0.2369, 0.4526, 0.2441], ["Y", 0.391, 0.6583, 0.5189], ["O", 0.3234, 0.7182, 0.6875], ["Ga", 0.5751, 0.4763, 0.2936], ["O", 0.0287, 0.5755, 0.1493], ["Ga", 0.348, 0.5716, 0.2529], ["Y", 0.9802, 0.345, 0.8152], ["O", 0.2669, 0.6864, 0.3651], ["O", 0.9466, 0.8887, 0.9315], ["O", 0.7029, 0.9037, 0.844], ["O", 0.7538, 0.1012, 0.7447], ["Y", 0.3967, 0.1116, 0.9776], ["Ga", 0.1679, 0.4221, 0.5956], ["O", 0.2852, 0.5221, 0.8052], ["O", 0.1694, 0.858, 0.7848], ["O", 0.6124, 0.0009, 0.4419], ["O", 0.5022, 0.5489, 0.9182], ["Ga", 0.1996, 0.049, 0.2159], ["Y", 0.6889, 0.1803, 0.3543], ["O", 0.4862, 0.4973, 0.1544], ["O", 0.8343, 0.4413, 0.0781], ["O", 0.5924, 0.8325, 0.2534], ["O", 0.2062, 0.5735, 0.5579], ["O", 0.9854, 0.525, 0.3947], ["O", 0.346, 0.9251, 0.9481], ["O", 0.4493, 0.5415, 0.3743], ["Y", 0.5198, 0.3523, 0.5425], ["Ga", 0.5684, 0.8542, 0.4098], ["O", 0.0399, 0.0948, 0.498], ["O", 0.8117, 0.4451, 0.7938], ["Ga", 0.2761, 0.847, 0.3749], ["Y", 0.1456, 0.6464, 0.7451], ["Ga", 0.9478, 0.7445, 0.9889], ["O", 0.877, 0.7442, 0.4314], ["O", 0.3189, 0.3553, 0.5864], ["O", 0.3054, 0.681, 0.1429], ["O", 0.5953, 0.727, 0.5011], ["O", 0.1077, 0.3409, 0.464], ["O", 0.5949, 0.1185, 0.9225], ["Ga", 0.7578, 0.3046, 0.0492], ["Y", 0.8417, 0.1188, 0.5687], ["Ga", 0.6213, 0.0225, 0.7907], ["Y", 0.3607, 0.8841, 0.7537], ["O", 0.3042, 0.1554, 0.831], ["O", 0.0198, 0.7404, 0.6294], ["O", 0.0305, 0.3385, 0.2176], ["Y", 0.3383, 0.3426, 0.785], ["O", 0.139, 0.8721, 0.4616], ["O", 0.4072, 0.8498, 0.4603], ["O", 0.7002, 0.1998, 0.1563], ["O", 0.0306, 0.479, 0.6769], ["O", 0.6529, 0.1975, 0.554], ["Ga", 0.704, 0.8354, 0.1334], ["Ga", 0.648, 0.6077, 0.5859], ["Ga", 0.0997, 0.4305, 0.3316], ["Y", 0.9641, 0.9191, 0.372], ["O", 0.7438, 0.6635, 0.9041], ["O", 0.4971, 0.7565, 0.808], ["O", 0.1051, 0.7753, 0.0312], ["O", 0.047, 0.7543, 0.2787], ["O", 0.5011, 0.5551, 0.6459], ["O", 0.8868, 0.9293, 0.5862], ["Ga", 0.4277, 0.6085, 0.7878], ["Ga", 0.5318, 0.0836, 0.5531], ["O", 0.7766, 0.6673, 0.668], ["O", 0.5901, 0.7642, 0.0419], ["Ga", 0.1726, 0.1392, 0.7515], ["Y", 0.6975, 0.2874, 0.7869], ["Y", 0.8489, 0.0346, 0.8985], ["Y", 0.877, 0.6329, 0.2746], ["O", 0.8302, 0.7331, 0.1139], ["Y", 0.8819, 0.4121, 0.5445], ["O", 0.6999, 0.4697, 0.5364], ["O", 0.1459, 0.2902, 0.7206]]}, "run_times": ["r²SCAN and HSE06 on the channel's crystal in our DFT code (8 atoms): 26 s on 16 vCPUs (Intel Xeon).", "melt, quench and vibrations of the glass with PET-MAD, 6 runs (110 atoms): 2,255 to 2,352 s each on 4 vCPUs (AMD EPYC).", "r²SCAN relaxation of the glass in our DFT code, 6 runs (110 atoms): 158 to 882 s each on 16 vCPUs (AMD EPYC, Intel Xeon).", "levels of the glass in our DFT code, once with HSE06 and twice with dielectric-dependent PBE0, 6 runs (110 atoms): 280 to 1,529 s each on 16 vCPUs (AMD EPYC, Intel Xeon).", "melt and quench of the insulator on the channel with PET-MAD, 10 runs (224 atoms): 629 to 1,837 s each on 16 vCPUs (AMD EPYC, Intel Xeon).", "r²SCAN relaxation of the stack in our DFT code, 10 runs (224 atoms): 100 to 300 s each on 16 vCPUs (AMD EPYC, Intel Xeon)."]}